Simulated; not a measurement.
{"formula": "MnFe3Al2", "space_group": "Cmmm", "property": "plasma frequency and Fermi velocity", "method": {"name": "r²SCAN", "program": "The DFT code and BoltzTraP2 26.3.1", "known_error": "In our tests on 28 metals, its plasma frequencies missed the measured ones by 13% in the median and were mostly too high, most of all in the magnets Fe and FeSn, at 1.7 and 2.6 times the measured."}, "notes": ["BoltzTraP2 interpolated the bands from 440 irreducible k-points. The sums over the Fermi surface are at 300 K, without spin–orbit coupling. The plasma frequency is Drude's, unscreened. All electrons are taken to have one mean free path λ, which isn't calculated. Correlations that make electrons heavier are left out.", "These are the figures of the magnetic order that is given, and can change much with that order.", "The remaining notes are on the crystal's structure and ground state.", "r²SCAN puts the magnetic metals Cr, Fe and Co too low in energy beside many of their compounds, so one that has been made can seem unstable, most of all where that element is among its competing phases.", "r²SCAN can give a metal moments that are too large, or that the real one lacks, and can choose the wrong order."], "caution": "The crystal's structure or ground state is in some doubt; see the notes after the results.", "values": {"plasma_frequency_eV": 3.78, "rms_fermi_velocity_1e5_m_per_s": 3.86, "resistivity_times_mean_free_path_1e-16_ohm_m2": 15.2, "lowest_plasma_frequency_eV": 3.35, "highest_plasma_frequency_eV": 4.24, "resistivity_times_mean_free_path_along_best_axis_1e-16_ohm_m2": 12.7, "resistivity_times_mean_free_path_along_worst_axis_1e-16_ohm_m2": 18.8, "spin_polarisation_of_current_percent": 42}, "structure": {"cell": {"a": 3.451, "b": 11.605, "c": 3.796}, "sites": [["Mn", "2a", 0, 0, 0], ["Fe", "2c", 0.5, 0, 0.5], ["Fe", "4j", 0, 0.1669, 0.5], ["Al", "4i", 0, 0.3385, 0]], "relaxed_in": "r²SCAN", "starting_structure": "a calculated one from the Alexandria database"}, "ground_state": {"method": "r²SCAN", "program": "dft", "energy_above_hull_meV_per_atom": 66, "magnetic_order": "ferromagnetic"}, "notes_on_the_results": {"notes": ["The plasma frequency is 4.24 eV along c, 3.71 along a and 3.35 along b, with a root mean square of 3.78.", "The resistivity times λ is 12.7 × 10⁻¹⁶ Ω m² along c, 15.4 along a and 18.8 along b, with a harmonic mean of 15.2.", "The mean plasma frequency is 3.19 eV for the majority spin and 2.04 eV for the minority spin, which add in squares. In these sums the two spins have 0.19 and 0.27 states per eV and atom, with root-mean-square velocities of 5.05 and 2.72 × 10⁵ m/s. With one relaxation time, the current's spin polarisation is 42%, in favour of the majority spin.", "The remaining notes are on the crystal's structure and ground state.", "The crystal's relaxation moved far from the starting structure."]}, "run_times": {"this_property": ["r²SCAN single point with band energies, 3 runs (6 atoms, 1,200 k-points, spin-polarised): from 9 s (bands at 168 k-points) to 14 s (bands at 440 k-points) on 16 vCPUs (AMD EPYC), summing to 35 s.", "BoltzTraP2, band interpolation and Boltzmann transport, 2 runs (6 atoms, 11 bands): 11 s (168 irreducible k-points) and 11 s (440 irreducible k-points) on 4 vCPUs (Intel Xeon).", "Together these used 11 vCPU-minutes."]}}